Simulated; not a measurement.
{"formula": "Co2B", "space_group": "I4/mcm", "property": "magnetocrystalline anisotropy and orbital moments", "method": {"name": "r²SCAN with spin–orbit coupling, in the projected form, by second variation, summed by tetrahedra, without the spins' canting", "program": "dft", "known_error": "On 20 ferromagnetic metals in our tests, given their measured structures and orders, it had the measured easy direction for 16 and the anisotropy constant within a factor of two for 10, but another order can reverse its sign. r²SCAN has no unique form for spins that can tilt. On 60 random magnets with small cells, in the DFT code but with smearing, older PAW data and coarser k-meshes, the spin–orbit part in its multicollinear form, which we trust less, differed from the projected form's by a median of 21%, and had the other sign for 6."}, "notes": ["The anisotropy is for 0 K, and includes the dipolar energy. We haven't tested the orbital moments against measurements.", "The remaining notes are on the crystal's structure and ground state.", "r²SCAN puts the magnetic metals Cr, Fe and Co too low in energy beside many of their compounds, so one that has been made can seem unstable, most of all where that element is among its competing phases.", "r²SCAN can give a metal moments that are too large, or that the real one lacks, and can choose the wrong order."], "structure": {"cell": {"a": 4.925, "c": 4.256}, "sites": [["Co", "8h", 0.1688, 0.6688, 0], ["B", "4a", 0, 0, 0.25]], "relaxed_in": "r²SCAN", "starting_structure": "a measured one from the Crystallography Open Database"}, "values": {"anisotropy_constant_MJ_per_m3": -2.19, "anisotropy_energy_meV_per_magnetic_atom": -0.18, "easy_plane_at_right_angles_to": "c", "direction_is_clear_of_the_k_point_error": true, "field_that_turns_it_out_of_the_plane_T": 4.5, "spin_magnetisation_T": 1.23, "orbital_moments_μB": {"spins along c": {"Co": 0.041, "B": -0.002}, "spins along a": {"Co": 0.048, "B": -0.001}}}, "measured": ["The measured direction of the moments is along c, below a spin reorientation at 72 K, at a low temperature, from magnetisation curves, on a single crystal (Edström et al., arXiv:1502.05916, 2015).", "A measured direction is that of the real order, which may not be the calculated one, and can change with temperature.", "Measured: saturation moment per atom 0.507 μB (Al2Cu type, bulk magnetic measurements).", "Measured: saturation moment per atom 0.5222 μB (single crystal, easy-axis spontaneous magnetization from Arrott-Belov plots)."], "ground_state": {"method": "r²SCAN", "program": "dft", "energy_above_hull_meV_per_atom": 9, "magnetic_order": "ferromagnetic"}, "notes_on_the_results": {"notes": ["Spin–orbit coupling is added to the collinear state by second variation. In r²SCAN the spin moments within atomic spheres are Co 1.45, B −0.06 μB.", "The spins lie in the plane at right angles to c. Along c they cost 0.176 meV per magnetic atom more, so K = −2.19 MJ/m³, to within about 0.08 from the k-points and how they are summed.", "In meV per magnetic atom, the energy along a less that along c is made of −0.166 from spin–orbit coupling in second variation with smearing, −0.013 from removing the smearing and +0.003 from the dipolar fields between the atoms (without a sample's shape). Half the change in each element's spin–orbit energy is Co −0.168, B +0.000. That splits what two elements cause together equally between them, and would add up to the first part if second order were exact.", "Orbital moments are means over a site's atoms, projected on orthogonalised (Löwdin) atomic orbitals, in second variation, and positive where parallel to the atom's spin.", "As a magnet it has no easy axis, and so no magnetic hardness.", "The dipolar part is summed over the spin density of the run without spin–orbit coupling. It leaves out each atom's field on itself, taking an atom to be all the points that lie nearest to it.", "In its projected form, r²SCAN sees the spin density only along the direction that is being tested, so a tilt of the spins away from that direction has no exchange field. Symmetry lets the spins cant when they lie along some of these directions. The projected form leaves out the energy of that canting, which can exceed the whole anisotropy, and reverse its sign.", "The finest k-mesh has 5,832 points. The directions' energies are summed on it by tetrahedra, which have no smearing but converge more slowly with the k-mesh. The density, the spin and orbital moments and the elements' shares have a Gaussian smearing of 0.1 eV. The PAW data and the cutoff, of 561 eV, are the defaults of the DFT code."]}, "run_times": {"this_property": ["r²SCAN single point (6 atoms, 9×9×9 k-mesh, spin-polarised): 28 s on 4 vCPUs (Intel Xeon).", "NumPy and SciPy, dipolar sum over the spin density: 7 s on 4 vCPUs (Intel Xeon).", "r²SCAN single point with force-theorem magnetic anisotropy, continued from the converged state (6 atoms, 9×9×9 k-mesh, 18×18×18 k-mesh for the non-self-consistent bands, spin-polarised): 4.8 min on 4 vCPUs (Intel Xeon).", "Together these used 22 vCPU-minutes."]}}